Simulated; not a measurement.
{"material": "amorphous SiO₂/largely crystalline HfO₂ with an oxide layer of 50% Ga and 50% Y", "family": "dipole layers between amorphous silica and largely crystalline hafnia", "design": {"dopant": "Ga", "codopant": "Y", "share": 50}, "added_cations_1e14_per_cm2": {"Ga": 3.63, "Y": 3.63}, "method": "Learned potentials made this structure. NEP89 quenched the two films, and PET-MAD relaxed them, and then, with every mass set to 25 u, melted the middle of the stack at 5000 K, held it at 3200 K for 4.5 ps, cooled it to 1400 K in 9 ps and then to 100 K, and relaxed it. r²SCAN at 500 eV (PAW, Γ point, dipole correction) then relaxed it for up to 12 steps, towards 0.12 eV/Å. Atoms tagged 0 stayed where the potentials put them, and those tagged 2 moved as one body. The undoped stacks' and crystalline oxides' values were calculated beforehand in the DFT code, with the same PAW files. A threshold shift is the vacuum step of a blank, which is the same stack with a layer of HfO₂, less this stack's.", "check_against_measurements": "This method missed its check: for six elements, differences between mean shifts were 0.32 V off, where 0.25 was allowed and predicting no change gives 0.44. That supports a large change's direction, and not its size. The other quantities are unchecked. No measured shift was compared for Ga. Measured with Y alone, in other stacks: −0.14 V for 0.1 nm of its oxide, and −0.22 V for 0.7 nm (Zheng et al., IEEE Transactions on Electron Devices, 2022).", "limits": "There is no silicon channel, gate metal or fixed charge, and the layer was put at the interface by hand. The potentials have no explicit long-range electrostatics. PET-MAD's energies favour large dipoles more than r²SCAN's do, so it probably exaggerates differences between layers. The slab's free faces can set its gap. The melt's height is fixed by an assumed volume for each oxide, which the added thickness mostly repeats.", "note": "This is one small glass. Its step scatters from glass to glass by 0.6 to 1.2 V, depending on the layer, so only the mean of many is a prediction. A state's shares are as the DFT code divides it among the atoms, and another division would give other shares.", "zero_of_the_shifts": "The blank only adds HfO₂ to HfO₂, which should shift nothing, yet its vacuum step lies 0.26 ± 0.05 V from that of the stack with no layer, for an unknown cause. So the zero of these shifts is unsure by about that much, and those from the blank were mostly more negative than the measured ones. This layer's mean shift is negative from the blank and positive from the stack with no layer, so the calculation doesn't show which way it moves a threshold.", "threshold_shift_of_all_cells_V": {"mean": -0.249, "standard_error": 0.071, "cells": 126, "mean_from_the_stack_with_no_layer": 0.009}, "r2SCAN": {"vacuum_step_hafnia_less_silica_eV": -3.018, "slab_gap_eV": 3.281, "highest_filled_state_shares": {"Si": 0.04, "O": 0.94, "Hf": 0.0, "Y": 0.01, "Ga": 0.0}, "lowest_empty_state_shares": {"Si": 0.0, "O": 0.39, "Hf": 0.61, "Y": 0.0, "Ga": 0.0}, "threshold_shift_V": 1.239, "largest_force_left_eV_per_angstrom": 0.096, "dopants": {"Ga": {"effective_coordination_number": 4.44, "oxygen_bond_angstrom": 1.905, "share_of_its_oxygens_on_Si": 0.67, "share_of_its_oxygens_on_Hf": 0.4}, "Y": {"effective_coordination_number": 4.95, "oxygen_bond_angstrom": 2.22, "share_of_its_oxygens_on_Si": 0.64, "share_of_its_oxygens_on_Hf": 0.5}}, "Si_O_Si_bridges": 38, "oxygens_on_one_Si": 20, "O_O_bonds": 0}, "structure_from_the_learned_potentials": {"cell_angstrom": [10.5, 10.5, 29.0], "elements": "Si O O Si O O O O O O O O O O Si O O O O Si O Si O Si O O O Si O O Si O Si Si O O O O O Si O O Si Si Si Si Si O O O O O O Si Si O O O Si Si Si Si O O O O O O Si Si O O O O O Hf O O Hf Hf O O O Hf Hf O Hf O Hf O O Hf O O O O O O O O O O Hf Hf O Hf O Hf Hf Hf O O Hf O O O O O O O O Hf O O O O O O Hf O O Hf O Hf Hf O Hf O Hf Hf Hf O O O O O Y O Ga Y Ga O O O O O Ga Y O Y Ga O O O", "tags": "01100000110010110111111101010010011001101110101111100110110000110000011012222112121222122211122222122121112111112111221112112121122211112221212211111111111111111111", "positions_angstrom": [[5.218, 5.362, 8.208], [0.24, 8.522, 12.94], [10.147, 3.552, 9.57], [4.324, 3.213, 6.319], [1.137, 1.319, 6.135], [6.629, 0.207, 6.338], [0.399, 10.289, 8.289], [4.559, 6.758, 7.649], [3.625, 6.912, 16.794], [5.778, 3.61, 11.986], [2.836, 3.386, 5.678], [2.194, 7.564, 6.865], [0.917, 8.572, 10.213], [7.838, 1.337, 8.455], [1.285, 3.451, 9.45], [9.805, 6.305, 10.305], [4.456, 1.588, 6.448], [8.933, 9.576, 9.642], [9.267, 1.38, 10.942], [2.5, 1.362, 11.407], [5.381, 5.253, 9.802], [4.182, 10.005, 9.628], [4.783, 9.428, 10.983], [9.188, 1.704, 12.506], [0.028, 6.51, 5.717], [1.355, 0.42, 12.127], [10.154, 7.907, 7.87], [0.591, 10.069, 13.25], [5.563, 3.87, 5.443], [4.366, 4.037, 7.742], [6.573, 3.201, 13.368], [4.326, 9.26, 6.497], [7.028, 4.199, 6.145], [10.14, 5.187, 9.262], [4.077, 9.17, 15.847], [3.38, 8.829, 8.861], [7.637, 2.713, 6.353], [6.955, 0.414, 10.815], [7.643, 1.972, 13.018], [1.472, 2.885, 6.414], [10.336, 5.424, 12.993], [8.324, 10.02, 17.635], [8.236, 0.542, 9.875], [0.607, 7.782, 6.547], [4.614, 7.652, 15.696], [0.201, 0.11, 6.668], [1.642, 0.526, 15.952], [7.646, 5.257, 11.249], [3.157, 0.682, 10.116], [0.151, 1.242, 16.15], [3.581, 1.648, 12.608], [1.792, 2.91, 8.005], [9.182, 0.542, 6.356], [6.06, 5.064, 11.249], [0.513, 4.108, 13.717], [9.522, 5.233, 7.766], [10.21, 2.857, 13.047], [5.409, 6.162, 12.22], [10.381, 8.952, 9.102], [7.81, 1.194, 6.853], [5.103, 0.162, 6.89], [3.623, 8.076, 7.436], [1.411, 5.126, 9.462], [1.877, 2.735, 10.776], [5.194, 0.178, 8.497], [0.514, 9.245, 5.833], [6.644, 5.122, 7.44], [0.252, 3.848, 5.941], [9.777, 5.136, 6.179], [4.498, 7.272, 12.906], [5.552, 8.472, 13.42], [8.309, 4.967, 5.457], [0.123, 10.416, 19.784], [5.326, 8.518, 21.732], [5.328, 5.798, 21.548], [1.83, 7.053, 23.129], [1.829, 5.799, 21.548], [2.088, 10.334, 17.421], [8.91, 5.63, 19.398], [5.324, 1.798, 23.121], [7.383, 6.938, 19.018], [3.575, 0.504, 23.486], [3.513, 10.006, 19.757], [7.076, 9.635, 22.018], [0.077, 4.39, 22.035], [1.824, 3.273, 21.739], [3.491, 8.767, 17.978], [7.073, 2.945, 23.555], [8.823, 1.798, 23.124], [8.826, 3.276, 21.742], [3.634, 2.089, 19.72], [3.592, 3.527, 18.043], [7.056, 9.739, 19.883], [7.076, 8.199, 23.551], [1.82, 0.549, 21.534], [8.83, 5.804, 21.554], [8.823, 0.551, 21.535], [1.828, 8.52, 21.731], [10.31, 6.934, 19.087], [0.074, 2.944, 23.557], [5.325, 0.547, 21.534], [5.071, 7.724, 18.806], [3.576, 4.388, 22.028], [1.928, 0.821, 19.386], [0.095, 4.474, 19.89], [5.524, 5.835, 19.413], [3.578, 8.201, 23.55], [1.54, 6.019, 19.412], [7.16, 3.136, 17.965], [2.322, 5.574, 15.682], [8.98, 8.882, 15.395], [3.592, 4.905, 19.698], [5.327, 7.051, 23.13], [8.613, 4.573, 17.696], [0.441, 4.211, 15.337], [1.79, 2.408, 18.164], [7.073, 0.503, 23.49], [3.58, 5.756, 23.502], [6.234, 7.729, 16.105], [0.96, 6.898, 15.26], [5.518, 4.568, 17.896], [3.577, 9.636, 22.014], [7.084, 4.54, 19.942], [9.158, 2.152, 18.404], [7.077, 5.756, 23.508], [2.96, 1.365, 15.447], [8.827, 8.522, 21.74], [6.979, 1.831, 19.523], [8.73, 0.559, 19.403], [5.327, 3.272, 21.736], [0.084, 5.757, 23.511], [1.823, 1.798, 23.122], [2.317, 7.742, 19.066], [5.216, 0.887, 19.446], [6.837, 8.622, 18.17], [5.346, 10.073, 17.855], [0.078, 9.638, 22.016], [0.072, 0.503, 23.491], [8.829, 7.054, 23.136], [8.721, 0.367, 15.794], [7.076, 4.39, 22.033], [3.472, 3.86, 15.942], [3.574, 2.945, 23.551], [0.081, 8.2, 23.55], [5.111, 2.131, 17.683], [9.637, 0.412, 13.495], [5.697, 0.137, 12.387], [8.35, 7.128, 13.768], [8.426, 5.53, 12.845], [5.264, 0.795, 15.929], [3.431, 2.796, 14.225], [3.079, 7.447, 12.258], [2.175, 4.15, 13.601], [1.83, 5.033, 17.615], [6.924, 10.282, 14.733], [7.454, 4.392, 13.968], [10.046, 7.66, 14.47], [0.052, 3.42, 17.33], [1.31, 10.006, 14.717], [1.14, 6.919, 11.396], [7.199, 8.39, 14.554], [4.162, 6.657, 14.47], [5.392, 2.472, 14.285], [7.44, 1.866, 16.354]]}, "structure_after_r2SCAN": {"cell_angstrom": [10.5, 10.5, 29.0], "elements": "Si O O Si O O O O O O O O O O Si O O O O Si O Si O Si O O O Si O O Si O Si Si O O O O O Si O O Si Si Si Si Si O O O O O O Si Si O O O Si Si Si Si O O O O O O Si Si O O O O O Hf O O Hf Hf O O O Hf Hf O Hf O Hf O O Hf O O O O O O O O O O Hf Hf O Hf O Hf Hf Hf O O Hf O O O O O O O O Hf O O O O O O Hf O O Hf O Hf Hf O Hf O Hf Hf Hf O O O O O Y O Ga Y Ga O O O O O Ga Y O Y Ga O O O", "tags": "01100000110010110111111101010010011001101110101111100110110000110000011012222112121222122211122222122121112111112111221112112121122211112221212211111111111111111111", "positions_angstrom": [[5.218, 5.362, 8.208], [0.27, 8.488, 12.784], [10.13, 3.568, 9.582], [4.324, 3.213, 6.319], [1.137, 1.319, 6.135], [6.629, 0.207, 6.338], [0.399, 10.289, 8.289], [4.559, 6.758, 7.649], [3.634, 6.933, 16.538], [5.752, 3.578, 11.928], [2.836, 3.386, 5.678], [2.194, 7.564, 6.865], [0.947, 8.581, 10.184], [7.838, 1.337, 8.455], [1.264, 3.478, 9.423], [9.761, 6.334, 10.293], [4.456, 1.588, 6.448], [8.92, 9.532, 9.628], [9.305, 1.362, 10.828], [2.495, 1.38, 11.303], [5.35, 5.25, 9.795], [4.158, 10.026, 9.596], [4.728, 9.486, 10.979], [9.22, 1.69, 12.38], [0.028, 6.51, 5.717], [1.357, 0.422, 11.999], [10.154, 7.907, 7.87], [0.597, 10.032, 13.085], [5.563, 3.87, 5.443], [4.366, 4.037, 7.742], [6.619, 3.194, 13.275], [4.326, 9.26, 6.497], [7.028, 4.199, 6.145], [10.095, 5.196, 9.266], [4.061, 9.176, 15.593], [3.38, 8.829, 8.861], [7.637, 2.713, 6.353], [6.991, 0.389, 10.803], [7.701, 1.98, 12.938], [1.472, 2.885, 6.414], [10.37, 5.387, 12.821], [8.29, 10.024, 17.385], [8.245, 0.508, 9.83], [0.607, 7.782, 6.547], [4.618, 7.665, 15.407], [0.201, 0.11, 6.668], [1.621, 0.532, 15.746], [7.734, 4.981, 11.076], [3.125, 0.72, 9.999], [0.13, 1.233, 15.94], [3.583, 1.643, 12.5], [1.792, 2.91, 8.005], [9.182, 0.542, 6.356], [6.136, 4.978, 11.154], [0.559, 4.085, 13.526], [9.522, 5.233, 7.766], [10.274, 2.808, 12.911], [5.704, 6.178, 12.147], [10.381, 8.952, 9.102], [7.81, 1.194, 6.853], [5.103, 0.162, 6.89], [3.623, 8.076, 7.436], [1.37, 5.153, 9.441], [1.883, 2.781, 10.745], [5.194, 0.178, 8.497], [0.514, 9.245, 5.833], [6.644, 5.122, 7.44], [0.252, 3.848, 5.941], [9.777, 5.136, 6.179], [4.593, 7.185, 12.698], [5.522, 8.426, 13.334], [8.309, 4.967, 5.457], [0.087, 10.406, 19.533], [5.29, 8.542, 21.455], [5.291, 5.823, 21.27], [1.793, 7.078, 22.852], [1.792, 5.824, 21.27], [2.066, 10.323, 17.199], [8.874, 5.643, 19.099], [5.288, 1.822, 22.844], [7.35, 6.952, 18.784], [3.538, 0.529, 23.208], [3.49, 10.0, 19.507], [7.039, 9.66, 21.74], [0.04, 4.415, 21.758], [1.787, 3.297, 21.462], [3.469, 8.744, 17.716], [7.036, 2.969, 23.278], [8.787, 1.822, 22.846], [8.789, 3.3, 21.465], [3.604, 2.08, 19.463], [3.559, 3.514, 17.804], [7.018, 9.751, 19.622], [7.039, 8.224, 23.274], [1.783, 0.574, 21.257], [8.794, 5.828, 21.276], [8.786, 0.575, 21.257], [1.792, 8.544, 21.454], [10.292, 6.892, 18.692], [0.037, 2.969, 23.279], [5.288, 0.571, 21.256], [5.051, 7.733, 18.565], [3.539, 4.412, 21.75], [1.897, 0.808, 19.121], [0.055, 4.485, 19.619], [5.493, 5.841, 19.139], [3.541, 8.226, 23.273], [1.515, 6.014, 19.122], [7.125, 3.134, 17.708], [2.364, 5.571, 15.422], [8.972, 8.853, 15.201], [3.57, 4.891, 19.46], [5.29, 7.076, 22.853], [8.57, 4.578, 17.42], [0.498, 4.184, 15.14], [1.754, 2.398, 17.92], [7.036, 0.528, 23.213], [3.543, 5.781, 23.225], [6.224, 7.727, 15.895], [0.979, 6.873, 15.049], [5.486, 4.577, 17.634], [3.54, 9.66, 21.736], [7.055, 4.542, 19.669], [9.13, 2.172, 18.172], [7.041, 5.781, 23.23], [2.936, 1.377, 15.27], [8.791, 8.547, 21.462], [6.95, 1.83, 19.264], [8.699, 0.563, 19.127], [5.29, 3.296, 21.459], [0.048, 5.782, 23.234], [1.786, 1.822, 22.845], [2.288, 7.737, 18.814], [5.192, 0.88, 19.18], [6.812, 8.623, 17.906], [5.322, 10.061, 17.606], [0.041, 9.662, 21.738], [0.035, 0.527, 23.214], [8.793, 7.079, 22.859], [8.707, 0.364, 15.536], [7.039, 4.414, 21.756], [3.506, 3.858, 15.707], [3.537, 2.97, 23.274], [0.044, 8.225, 23.272], [5.094, 2.127, 17.443], [9.639, 0.369, 13.346], [5.695, 0.176, 12.333], [8.375, 7.096, 13.548], [8.476, 5.492, 12.64], [5.243, 0.769, 15.713], [3.454, 2.806, 14.05], [3.222, 7.254, 11.952], [2.215, 4.172, 13.4], [1.875, 5.01, 17.374], [6.917, 10.252, 14.521], [7.493, 4.401, 13.847], [10.049, 7.631, 14.29], [0.03, 3.438, 17.108], [1.321, 9.976, 14.546], [1.199, 6.863, 11.252], [7.23, 8.35, 14.344], [4.153, 6.586, 14.248], [5.428, 2.438, 14.151], [7.428, 1.846, 16.126]]}, "run_times": ["melt and quench of 2 cells with the learned potential PET-MAD, 64 runs (164 atoms): 1,965 to 5,488 s each on 4 vCPUs (AMD EPYC, Intel Xeon).", "r²SCAN relaxation, 127 runs (164 atoms): 103 to 983 s each on 16 vCPUs (AMD EPYC, Intel Xeon).", "HSE06 single point, 4 runs (164 atoms): 441 to 606 s each on 16 vCPUs (AMD EPYC)."]}